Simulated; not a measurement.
{"formula": "CdZn2AsI3", "space_group": "Pm", "property": "Bader charges", "method": {"name": "r²SCAN+rVV10, with Bader's analysis of the density", "program": "our DFT code", "known_error": "In our tests on over 100 crystals, our DFT code's and VASP's mean charges of an element differed by 0.01 e in the median, and by about 0.3 e at most, in perchlorates, where our DFT code's match a calculation with all the electrons."}, "notes": ["Sites are numbered by element in the order of the structure's list, and are given only where an element's atoms differ by 0.05 e or more.", "A Bader charge is not an oxidation state: in a salt it's usually smaller, and in an alloy it also counts how the atoms share the space.", "Our own script averages the atoms' charges, and gives any maximum of the density on a bond between two like atoms of a non-metal or metalloid to those atoms.", "The values leave out spin–orbit coupling.", "The remaining notes are on the crystal's structure and ground state.", "The gap in r²SCAN+rVV10 is typically 20 to 30% too narrow, by our tests."], "structure": {"cell": {"a": 7.02, "b": 4.234, "c": 7.631, "beta": 90.81}, "sites": [["Cd", "1a", 0, 0, 0], ["Zn", "1a", 0.4684, 0, 0.7325], ["Zn", "1b", 0.0285, 0.5, 0.583], ["As", "1a", 0.1323, 0, 0.6909], ["I", "1a", 0.6036, 0, 0.0533], ["I", "1b", 0.132, 0.5, 0.231], ["I", "1b", 0.6319, 0.5, 0.5566]], "relaxed_in": "r²SCAN+rVV10", "starting_structure": "a calculated one, made by putting other elements into a structure from the Materials Project or the Crystallography Open Database and relaxing it with the learned potential PET-OMat"}, "values": {"mean_charges_e": {"Cd": 0.68, "Zn": 0.69, "As": -0.74, "I": -0.44}, "charges_of_unlike_sites_e": {"Zn1": 0.72, "Zn2": 0.66}, "mean_basin_volumes_Å3": {"Cd": 23.1, "Zn": 16.7, "As": 31.3, "I": 46.2}}, "ground_state": {"method": "r²SCAN+rVV10", "program": "our DFT code", "energy_above_hull_meV_per_atom": 13, "magnetic_order": "none"}, "run_times": {"this_property": ["Our DFT code, r²SCAN+rVV10 single point with Bader charges (7 atoms, 168 k-points): 60 s on 4 vCPUs (Intel Xeon)."]}}